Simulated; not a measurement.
{"formula": "AgZnBi", "space_group": "C2/m", "property": "band gap", "method": {"name": "HSE06, without phonons or spin–orbit coupling, but for the values that name the coupling", "program": "dft", "known_error": "In our tests HSE06 closed several narrow gaps, of up to 0.3 eV, and an optical one of 0.75 eV. A zero can also be false where the real crystal has a lower symmetry."}, "values": {"band_gap_eV": 0.0, "band_gap_with_spin_orbit_eV": 0.0}, "structure": {"cell": {"a": 8.066, "b": 4.589, "c": 8.002, "beta": 115.86}, "sites": [["Ag", "4i", 0.1718, 0, 0.3813], ["Zn", "4i", 0.4815, 0, 0.3267], ["Bi", "4i", 0.2489, 0, 0.8315]], "relaxed_in": "r²SCAN+rVV10", "starting_structure": "a calculated one from the Alexandria database"}, "ground_state": {"method": "r²SCAN+rVV10", "program": "dft", "energy_above_hull_meV_per_atom": 116, "band_gap_eV": 0.0, "band_gap_with_spin_orbit_eV": 0.0, "magnetic_order": "none"}, "notes_on_the_results": {"notes": ["When HSE06 is made self-consistent with spin–orbit coupling, there is still no gap."]}, "run_times": {"this_property": ["HSE06 single point with band energies (6 atoms, 120 k-points, bands at 9 k-points): 16 s on 16 vCPUs (AMD EPYC).", "r²SCAN+SOC single point with band energies (6 atoms, 196 k-points, with a search for the band edges over many further k-points): 14 s on 16 vCPUs (AMD EPYC).", "HSE06+SOC single point with band energies (6 atoms, 120 k-points, bands at 4 k-points): 2.5 min on 16 vCPUs (AMD EPYC).", "r²SCAN single point, 2 runs (6 atoms): 6 s (75 k-points) and 21 s (648 k-points) on 4 vCPUs (AMD EPYC).", "r²SCAN single point with band energies (6 atoms, 375 k-points, bands at 414 k-points): 10 s on 16 vCPUs (AMD EPYC).", "Together these used 52 vCPU-minutes."]}}